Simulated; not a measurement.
{"formula": "Ge4Te3Se", "space_group": "R3m", "property": "a calculation that gave no result", "of": {"calculation": "a search for hops in a learned potential", "settings": {"ion": "Ge", "by": "interstitial"}}, "method": {"name": "a search for hops in a learned potential, for the crystal as relaxed in r²SCAN+rVV10", "program": "UPET 0.3.1, and the DFT code"}, "notes": ["The remaining notes are on the crystal's structure and ground state.", "The ground state's two gaps alone don't show whether spin–orbit coupling has inverted the bands."], "caution": "The crystal's structure or ground state is in some doubt; see the notes after the results.", "structure": {"cell": {"a": 8.236, "c": 10.785}, "sites": [["Ge", "3a", 0, 0, 0], ["Ge", "9b", 0.1575, 0.8425, 0.3335], ["Te", "9b", 0.1664, 0.8336, 0.802], ["Se", "3a", 0, 0, 0.4559]], "relaxed_in": "r²SCAN+rVV10", "starting_structure": "an ordered model of a disordered alloy, made by putting other elements into a structure from the Materials Project or the Crystallography Open Database and relaxing it with the learned potential PET-OMat"}, "ground_state": {"method": "r²SCAN+rVV10", "program": "dft", "energy_above_hull_meV_per_atom": 47, "magnetic_order": "none"}, "notes_on_the_results": {"notes": ["No barrier is given for interstitial Ge, since the search in the learned potential failed to reach the saddle of a hop that may decide the barrier, and a second search, in PET-OMat, gave no sound path either. So DFT had no sound path to calculate. The search ran in the learned potential PET-MAD, in a supercell of 64 atoms that repeats every 11.9 Å, with the crystal's lattice held. The interstitial and its saddles were then relaxed again in a cell of 256 atoms (20.3 Å), whose energies are given. The potential has no notion of charge. The interstitial can rest in several forms. Form A is at (0.33, 0.67, 0.03), with 1 Se at 2.32 Å and 3 Ge at 2.54 Å (1 atom of Se has moved 1.3 Å). Form B, which is 0.37 eV higher, is at (0.33, 0.67, 0.26), with 1 Se at 2.34 Å and 3 Te at 3.38 to 3.53 Å. Form C, which is 0.34 eV higher, is at (0.18, 0.59, 0.20), with 1 Se at 2.32 Å and 3 Te at 3.42 to 3.47 Å (1 atom of Se has moved 1.0 Å). Form D, which is 0.84 eV higher, is at (0.00, 0.50, 0.30), with 2 Te at 2.67 to 3.09 Å, 1 more Te at 3.12 Å, 1 Se at 3.19 Å and 3 Ge at 2.61 to 2.71 Å. Energies are counted from the interstitial's lowest form. The interstitial's lowest hops are one from form C to form D, of 1.65 Å, with its saddle at 0.84 eV in the smaller cell; one from form A to form C, in which 2 atoms move together, by 2.61 and 2.26 Å, at 0.86 eV; one from form C to form B, of 1.23 Å, at 0.86 eV; one from form C to form C, in which 2 atoms move together, by 3.64 and 2.61 Å, at 0.86 eV in the smaller cell; one from form A to form C, of 2.12 Å along ⟨1 −1 2⟩, at 0.87 eV. A saddle that is given only for the smaller cell couldn't be followed into the larger. Of 36 candidate hops, 15 were followed to a saddle. As the potential relaxes them, without DFT, the hops that it followed to a saddle cross the crystal in the ab plane at 0.86 eV, which is at best an upper limit. That figure doesn't count as a value. Halfway along, and roughly relaxed by the potential in the smaller cell, one hop whose saddle wasn't reached lies at 0.49 eV. The search broke down there, so that is no result. Its band had its highest image at 7.59 eV when given up, which is no result either. The search was then repeated with PET-OMat as the potential. As the potential relaxes them, without DFT, the hops that it followed to a saddle cross the crystal in the ab plane at 0.58 eV, which is at best an upper limit. That figure doesn't count as a value. Halfway along, and roughly relaxed by the potential in the smaller cell, one hop whose saddle wasn't reached lies at 0.37 eV. The search broke down there, so that is no result. Its band had its highest image at 9.51 eV when given up, which is no result either. Every barrier, place, length and energy here, but the perfect crystal's, comes from structures that the learned potential relaxed and DFT didn't. Fixed settings of the search for hops, unless a run says otherwise: BFGS relaxes the defect's forms to 0.015 eV/Å or for 150 steps, whichever comes first. A band starts with 5 to 9 images between its ends, and has springs of 1 eV/Å² and the improved tangent. FIRE moves it to 0.3 eV/Å or for 25 steps, and then, with its top image climbing and looser limits for the others, to 0.04 eV/Å or for 80 steps. A band that passes a resting place is split there. A top image that hasn't settled is then moved on its own, by BFGS. A hop is given up if its ends relax to other places, if over 0.12 eV/Å is left on its top image, or if an atom jumps over 2.2 Å between images. In a larger cell BFGS relaxes each form and saddle to 0.01 eV/Å or for 110 steps, with a saddle kept from moving along its band. Any band still running 120 minutes into the search is stopped, and so is any relaxation at 180 minutes. Within one search, any second potential only recalculates the energies, with no atom moved, and its figures aren't given here.", "The remaining notes are on the crystal's structure and ground state.", "In r²SCAN+rVV10, a gap as narrow as this crystal's is often half the real one, or less."]}, "run_times": {"this_calculation": ["The learned potential PET-MAD, relaxations and nudged elastic bands for an interstitial's hops (65 atoms, at least 15 paths, minima and saddles relaxed again with 257 atoms): 1.8 h on 16 vCPUs (AMD EPYC).", "The learned potential PET-OMat, relaxations and nudged elastic bands for an interstitial's hops (65 atoms, at least 29 paths, minima and saddles relaxed again with 257 atoms): 43 min on 16 vCPUs (Intel Xeon).", "Together these used 40 vCPU-hours."]}}